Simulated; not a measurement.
{"formula": "Mg2SnSiP4", "space_group": "I-4", "property": "point defect", "of": {"defect": "Sb on Sn's site"}, "method": {"name": "r²SCAN supercell at one k-point, searched from several starting structures in PBEsol, corrected for its size, and set against HSE06's band edges", "program": "VASP 6.6.1, with our DFT code for the band edges and the permittivity, and pydefect 0.10.1 for the correction", "known_error": "Twenty donors' levels were 0.15 eV from measured ones on average, but the seven deeper than 0.1 eV were 0.4 off and the worst 1.4; formation energies were 0.5 eV off for Schottky and Frenkel pairs, nearly all in halides, and a like calculation of neutral oxygen vacancies was 0.8 eV off."}, "notes": ["Charges from +1 to −1 were calculated, in a supercell of 48 atoms whose images lie 10.7 Å apart. There, at one mean-value k-point, away from Γ, VASP relaxed eight defect structures with PBEsol, and then, with r²SCAN, the best at each charge that the defect held. A relaxation stops, often at its first step in the second functional, once it is predicted to gain under 4 meV more in the first or 8 meV in the second, and that gain is counted. One that runs out of steps may have up to 50 meV left. The size correction (after Kumagai and Oba) uses a static permittivity of 10.3 to 10.9 by axis.", "Only the nearest neighbours are listed, so longer bonds may be left out.", "The remaining notes are on the crystal's structure and ground state.", "The gap in r²SCAN is typically 20 to 30% too narrow, by our tests."], "caution": "Some of these results are doubtful; see the notes after them.", "structure": {"cell": {"a": 5.8, "c": 10.888}, "sites": [["Mg", "2a", 0, 0, 0], ["Mg", "2c", 0, 0.5, 0.25], ["Sn", "2b", 0, 0, 0.5], ["Si", "2d", 0, 0.5, 0.75], ["P", "8g", 0.2287, 0.273, 0.8661]], "relaxed_in": "r²SCAN", "starting_structure": "a calculated one from the Open Quantum Materials Database"}, "values": {"host_band_gap_eV": 2.34, "stable_charges": [1, 0, -1], "transition_levels": [{"charges": "+1/0", "above_valence_band_eV": 1.7, "below_conduction_band_eV": 0.65}, {"charges": "0/-1", "above_valence_band_eV": 2.1, "below_conduction_band_eV": 0.24}], "formation_energy_with_fermi_level_at_valence_band_top_eV": {"+1": -0.2, "0": 1.49, "-1": 3.59}, "formation_energy_with_fermi_level_in_mid_gap_eV": 0.97, "growth_for_these_energies": {"favours_the_defect": "most", "chemical_potentials_from_elements_at_0_K_eV": {"Sb": 0.0, "Sn": -0.04}, "in_equilibrium_with": ["solid MgSiP₂ from the Materials Project", "solid Mg₃P₂ from the Materials Project", "solid MgP₄ from the Materials Project", "solid SnSb (structure by analogy)"]}, "unpaired_electrons": {"+1": 0, "0": 1, "-1": 0}, "capture_of_a_carrier": {"charge_before": 0, "captures": "hole", "zero_phonon_line_eV": 1.69, "relaxation_energy_eV": 0.26, "mean_phonon_energy_meV": 36, "huang_rhys_factor": 7.3, "classical_barrier_to_nonradiative_capture_eV": 1.94, "emission_peak_if_radiative_eV": 1.43, "emission_width_at_300_K_eV": 0.3}}, "ground_state": {"method": "r²SCAN", "program": "our DFT code", "energy_above_hull_meV_per_atom": 4, "magnetic_order": "none"}, "notes_on_the_results": {"notes": ["Aligned by the mean electrostatic potential, HSE06's valence-band top lies 0.29 eV below r²SCAN's, and its conduction-band bottom 0.08 eV above r²SCAN's, whose gap is 1.97 eV with the supercell's settings. These values leave out spin–orbit coupling, which hardly changes the ground state's gap. Unless it is said below, a deep level stays put while those edges move, so its depth changes by that edge's shift.", "At a charge of +1, it has 4 P at 2.51 Å, where Sn had 4 P at 2.52 Å. At a charge of 0, with one unpaired electron and 84% of the atoms' spin on four P and one Sb, it has 4 P at 2.58 to 2.61 Å, where Sn had 4 P at 2.52 Å. At a charge of −1, it has 4 P at 2.62 to 2.71 Å, where Sn had 4 P at 2.52 Å, and lies 0.3 Å off the site.", "These energies put the crystal 4 meV per atom above its competing phases of other formulas, which is within the functional's error, so it is taken as level with them, which narrows the chemical potentials' range or fixes them.", "At a charge of 0 the defect can capture a hole from the valence-band top, which frees 1.69 eV. The atoms then move, by 2.0 amu^½ Å in mass-weighted distance, and give 0.26 eV to phonons, so the emission peaks at 1.43 eV. Of that relaxation, 0.05 eV is the correction for the cell's size, mostly for the ions' polarisation beyond it. The motion and its forces are only those within the cell. By the forces that set off that motion, the phonons' mean energy is 36 meV, and so the Huang–Rhys factor is 7.3. That makes the band 0.23 eV wide at half its height in the cold, and 0.30 eV at 300 K. The two states' parabolas cross 1.9 eV up, which is the classical barrier to capture without light. Any error in HSE06's gap passes into these energies. Stiff modes rule the phonons' mean energy, so the Huang–Rhys factor is a lower bound. In our tests in GaN, this method's emission peaks were 0.15 to 0.9 eV too low.", "These further numbers aren't settled. At a charge of 0 the search for a trapped electron found one that is bound by 0.82 eV, but only 24% of it lies on its leading atom. The distortion that traps the electron costs 0.29 eV, so that its light would peak at 1.23 eV.", "With the Fermi level less than 0.20 eV above the valence-band top its energy is below zero, so it would form until it had pushed the Fermi level back."]}, "run_times": {"this_property": ["Our DFT code, r²SCAN single point (8 atoms, 4×4×4 k-mesh): 6 s on 4 vCPUs (AMD EPYC).", "Our DFT code, HSE06 single point with band energies (8 atoms, 4×4×4 k-mesh, bands at 2 k-points): 41 s on 16 vCPUs (AMD EPYC).", "Our DFT code, r²SCAN single point with band energies (8 atoms, 5×5×5 k-mesh, bands at 4 k-points): 9 s on 4 vCPUs (AMD EPYC).", "Our DFT code, r²SCAN DFPT Γ-point phonons, permittivity and Born charges with their ground state (8 atoms, 75 k-points, further k-points of its own for the field's response): 23 s on 16 vCPUs (AMD EPYC).", "pydefect, finite-size charge corrections, 13 runs: 2 to 3 s each on 4 vCPUs (AMD EPYC), summing to 31 s.", "Its runs, timed or not, include those on the perfect crystal, and any on an element, but not those behind its hull of competing phases."]}}